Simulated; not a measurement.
{"formula": "BN", "space_group": "F-43m", "property": "a first look at the mean thermal expansion and, from orthorhombic up, each axis's", "method": {"name": "quasi-harmonic phonons in a learned potential, starting from the crystal as relaxed in r²SCAN", "program": "the learned potential PET-MAD", "settings": {"potential": "PET-MAD"}, "run_in": "PET-MAD", "by_quantity": ["bulk modulus: PET-MAD, Reuss's bound at 300 K, on a structure that the potential relaxed and DFT didn't", "Grüneisen parameter, linear thermal expansion: PET-MAD, quasi-harmonic to first order, on a structure that the potential relaxed and DFT didn't, at 300 K", "heat capacity: PET-MAD, quasi-harmonic to first order, at constant pressure, on a structure that the potential relaxed and DFT didn't, at 300 K", "mean linear thermal expansion: PET-MAD, quasi-harmonic to first order, on a structure that the potential relaxed and DFT didn't"], "in_general": "The potential, not DFT, relaxes the crystal, whose phonons are calculated with it pulled and pushed. Grüneisen's relation gives the expansion, at the volume of 0 K. A potential's phonons can change erratically with strain. Which axis expands most is often wrong. The potential gives the forces and stresses. Our own scripts relax the crystal and take its compliance and force constants by finite differences, phonopy interpolates those, and the scripts sum over the modes.", "caveats": ["This first-order formula was chosen here over the full quasi-harmonic one because it matched measured expansions better, and this crystal may have been among those compared."]}, "values": {"mean_linear_thermal_expansion_at_300_K_by_a_learned_potential_in_10⁻⁶/K": 1.8, "mean_linear_thermal_expansion_from_300_to_1000_K_by_a_learned_potential_in_10⁻⁶/K": 4.3, "mean_Grüneisen_parameter_at_300_K_by_a_learned_potential": 0.8, "thermal_pressure_coefficient_at_300_K_by_a_learned_potential_in_MPa/K": 1.94, "Reuss_bulk_modulus_at_300_K_by_a_learned_potential_in_GPa": "349.2 (and 361.1 at 0 K without vibrations)", "heat_capacity_at_constant_pressure_at_300_K_by_a_learned_potential_in_J/(K·mol_of_atoms)": 8.6, "thermal_expansion_along_a_at_300_K_by_a_learned_potential_in_10⁻⁶/K": 1.8, "thermal_expansion_along_b_at_300_K_by_a_learned_potential_in_10⁻⁶/K": 1.8, "thermal_expansion_along_c_at_300_K_by_a_learned_potential_in_10⁻⁶/K": 1.8}, "structure": {"cell": {"a": 3.61}, "sites": [["B", "4a", 0, 0, 0], ["N", "4c", 0.25, 0.25, 0.25]], "relaxed_in": "r²SCAN", "starting_structure": "a measured one from the Crystallography Open Database"}, "notes_on_the_results": {"notes": ["Thermal expansion, quasi-harmonic to first order, in the learned potential PET-MAD, which learned r²SCAN. The potential itself relaxed the crystal, to 5.85 Å³ per atom, and every value here is for that structure, which DFT didn't relax. The phonons are on a dense mesh, with the crystal pulled and pushed a little. It leaves out electrons, spins, defects, melting and other changes of phase, and any anharmonicity beyond the modes' shift with strain.", "At 300 K the mean linear coefficient is 1.8 × 10⁻⁶/K. The mean coefficient is 0.1 at 100 K, 0.7 at 200 K, 3.0 at 400 K, 3.8 at 500 K, 4.8 at 700 K, 5.5 at 1000 K and 5.8 at 1300 K, and averages 4.3 from 300 to 1000 K. The modes and the stiffness are kept as at 0 K, so a real crystal's coefficient usually rises further when hot.", "At 300 K the coefficient is the mean Grüneisen parameter, 0.80, times the heat capacity, 2.41 J/(K cm³), over three times the bulk modulus, 349.6 GPa by Reuss's bound, all at the volume that zero-point motion gives at 0 K. The first two multiply to the thermal pressure coefficient, by which the pressure rises at fixed volume: 1.94 MPa/K.", "The lowest third of the modes, at 545 cm⁻¹ on average and with 57% of their kinetic energy on N, have a Grüneisen parameter of 0.54, and add 0.7 × 10⁻⁶/K to the mean coefficient. For the middle third (876 cm⁻¹, 56% on N) those are 1.14 and 0.7, and for the highest (1044 cm⁻¹, 64% on B) 1.16 and 0.4.", "Zero-point motion changes the static crystal's volume by +1.19%, and warming to 300 K by a further +0.05%. That takes the bulk modulus from the static crystal's 361.1 GPa to 349.2. The heat capacity at 300 K is 8.6 J/(K·mol of atoms) at constant volume, and 8.6 at constant pressure."]}, "run_times": {"this_calculation": ["The learned potential PET-MAD, relaxation (2 atoms): 9 s on 4 vCPUs (AMD EPYC).", "The learned potential PET-MAD, relaxation, and quasi-harmonic phonons in supercells (2-atom unit cell): 29 s on 4 vCPUs (AMD EPYC).", "Together these used 2.5 vCPU-minutes."]}}